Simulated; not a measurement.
{"material": "amorphous Zn₄₆Sn₂₃Ge₁₇W₁₄ oxide", "nominal_atomic_percent": {"Ge": 6.34, "O": 62.69, "Sn": 8.58, "W": 5.22, "Zn": 17.16}, "how_its_cells_were_made": "The learned potential PET-MAD-S 1.6 cooled 6 melts of about 99 atoms (starting temperature 3000 to 3600 K) at 67 to 78 K/ps, with its pressure corrected to DFT's, to 45% of their starting temperature, and then to 300 K in a few ps. VASP, in r²SCAN+rVV10 without spin, then relaxed each glass's atoms and volume at 0 K. Springs kept the hot anions from pairing. So fast a quench leaves more disorder than a real glass has, and the composition may really crystallise or unmix.", "cell": "Number 5 of 6. One cell's values scatter about the glass's.", "atoms_in_the_cell": {"Ge": 6, "O": 62, "Sn": 9, "W": 5, "Zn": 17}, "structure": {"method": "A learned potential's quench, last relaxed in r²SCAN+rVV10 by our DFT code.", "cubic_cell_side_angstrom": 10.88, "positions_angstrom": {"Ge": [[8.13, 10.61, 4.07], [3.48, 7.86, 2.45], [2.71, 6.7, 7.47], [1.95, 0.36, 1.27], [2.55, 9.74, 6.23], [4.13, 3.29, 6.76]], "O": [[0.85, 5.17, 1.57], [9.3, 5.8, 1.42], [7.26, 3.73, 4.76], [7.84, 9.45, 8.99], [3.63, 3.55, 5.16], [6.62, 6.87, 1.7], [1.38, 1.8, 0.4], [3.09, 6.21, 3.11], [1.07, 10.27, 5.46], [10.88, 8.3, 1.87], [3.2, 7.43, 0.77], [9.99, 0.05, 0.61], [3.66, 0.37, 1.69], [2.9, 3.7, 8.02], [4.95, 8.81, 2.68], [9.82, 3.29, 0.3], [5.72, 4.11, 7.06], [1.52, 9.84, 0.26], [8.48, 1.4, 9.79], [8.5, 8.42, 0.58], [0.75, 2.35, 8.74], [7.37, 10.29, 2.55], [3.5, 4.12, 0.26], [1.18, 2.24, 6.08], [5.96, 10.69, 7.99], [5.36, 6.33, 4.79], [3.94, 1.55, 9.92], [9.58, 6.01, 9.89], [9.67, 9.9, 4.29], [8.33, 3.63, 8.43], [9.77, 0.21, 7.32], [6.93, 4.55, 10.72], [6.48, 7.3, 9.87], [6.23, 2.14, 1.17], [1.04, 4.61, 9.86], [4.04, 10.22, 5.42], [4.24, 9.1, 9.06], [5.53, 4.33, 2.72], [9.71, 7.9, 7.0], [5.93, 9.86, 10.84], [1.75, 7.23, 8.82], [2.7, 7.99, 6.22], [7.11, 1.79, 6.87], [1.23, 0.24, 2.85], [2.04, 5.53, 6.31], [8.31, 6.95, 4.14], [2.27, 10.49, 7.79], [2.49, 8.8, 3.5], [5.34, 1.19, 4.09], [0.12, 7.34, 4.48], [7.77, 5.57, 6.64], [10.47, 5.32, 7.22], [7.22, 10.22, 5.53], [8.14, 1.49, 3.98], [9.98, 4.9, 4.32], [6.22, 8.07, 7.29], [4.31, 6.24, 7.91], [10.66, 2.41, 3.49], [9.32, 3.1, 6.01], [4.32, 1.58, 7.0], [8.28, 3.54, 2.47], [10.61, 8.66, 9.68]], "Sn": [[0.95, 3.89, 7.15], [7.81, 6.29, 0.15], [5.84, 6.22, 6.65], [6.47, 2.58, 3.16], [9.52, 6.45, 5.69], [6.61, 8.85, 1.52], [5.65, 0.49, 5.98], [2.47, 2.91, 9.93], [8.01, 0.4, 8.19]], "W": [[10.21, 9.2, 0.42], [10.59, 4.88, 0.22], [7.74, 3.58, 6.82], [6.1, 8.82, 8.95], [9.23, 3.29, 3.98]], "Zn": [[4.22, 4.91, 4.05], [2.59, 8.55, 10.09], [4.07, 10.52, 3.44], [5.33, 4.03, 0.75], [1.05, 1.29, 4.44], [10.61, 7.03, 8.49], [10.05, 9.55, 6.17], [9.87, 6.86, 2.91], [0.57, 9.32, 3.56], [5.1, 0.73, 0.43], [2.68, 5.57, 1.12], [6.81, 5.92, 3.49], [10.43, 1.61, 10.27], [0.73, 0.85, 7.44], [7.78, 2.83, 10.84], [3.95, 0.25, 8.57], [1.92, 6.78, 4.65]]}}, "density": {"method": "The volume that VASP's r²SCAN+rVV10 gave after the learned potential's quench.", "known_error": "It was 4% from the measured density (root mean square) in 45 oxide glasses and dense films.", "g_per_cm3": 5.84}, "thermal_conductivity": {"method": "Calculated by the harmonic theory of Allen and Feldman, in r²SCAN+rVV10 without spin, by our plane-wave PAW DFT code. That relaxed the cell's atoms again at its volume, to 0.003 eV/Å, and found its force constants by perturbation theory, at 500 eV and Γ. They were interpolated to 4×4×4 wavevectors, with the long-ranged forces of the Born charges. A mode's diffusivity sums its couplings to the others by the heat flux, and we gave that sum's delta function a Gaussian's standard deviation of 1 meV, which is four spacings of the lower half of the modes. The modes have Bose–Einstein statistics, and the structure is frozen at every temperature. Anharmonicity, the long free paths of sound waves, any electrons' heat and a film's interfaces are left out.", "known_error": "It usually reads low, and it failed its check on films. For about 55 bulk oxide glasses at room temperature, it gave a median 0.8 of the measured value, and 0.65 to 1.1 for eight in ten. About a quarter of those were measured as diffusivities, which we multiplied by our own heat capacities. For 19 oxide and nitride films the median was 0.8 too, but that range was 0.5 to 1.6, and it predicted the changes between one laboratory's films no better than assuming none. In–Zn and In–Ga–Zn oxides read 0.45 to 0.75, and no oxide of Hf or Zr could be checked. Other temperatures are nearly unchecked, and the cold values can be much lower still, as Si₃N₄'s was at 100 K.", "at_300_k_w_per_m_k": 0.644, "along_x_y_and_z_at_300_k_w_per_m_k": [0.625, 0.674, 0.634], "by_temperature_w_per_m_k": {"100 K": 0.383, "150 K": 0.492, "200 K": 0.563, "250 K": 0.61, "300 K": 0.644, "400 K": 0.686, "500 K": 0.71, "600 K": 0.724}}, "dielectric_response": {"method": "Perturbation theory in r²SCAN+rVV10 by our DFT code, on a shifted 2×2×2 mesh, with the ions' part from the harmonic modes at Γ. One soft mode can dominate that part in a cell.", "known_error": "These weren't themselves checked against measurements. In 356 oxide cells both constants were a median 2% above those of a method in VASP, whose static constant erred by about 25% against measured oxides. That one was 1.6 to 1.8 times too high for five of nine films with much La or Zr, and only 0.4 to 0.6 of the four highest measured constants, those of Nb₂O₅, SrTa₂O₆, LaLuO₃ and a bismuth borate.", "electronic_dielectric_constant": 3.87, "static_dielectric_constant": 14.7, "mean_born_charges_e": {"Ge": 3.38, "O": -1.97, "Sn": 4.03, "W": 5.35, "Zn": 2.28}}, "run_times": ["r²SCAN+rVV10 relaxation, perturbation theory with a field and Allen–Feldman sums in our DFT code (99 atoms): 684 s on 16 vCPUs (AMD EPYC)."]}